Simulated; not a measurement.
{"material": "amorphous In₄₅Sn₄₀W₁₅ oxide", "family": "amorphous oxide semiconductors", "design": {"base": "In", "second": "W", "second_percent": 15, "third": "Sn", "third_percent": 40, "fourth": null, "fourth_percent": 0}, "nominal_atomic_percent": {"In": 15.38, "O": 65.81, "Sn": 13.68, "W": 5.13}, "method": "One cell of this glass, which learned potentials quenched from the melt and DFT then relaxed. One cell's values scatter about the glass's. Springs kept the hot anions from pairing. So fast a quench leaves more disorder than a real glass has, and the composition may really crystallise or unmix. VASP then calculated the cells in r²SCAN+rVV10 at one k-point, without spin. A cell counts as relaxed if no force is over 0.15 eV/Å. A learned potential proposes how the ions follow a strain or a field, and directions in which it slides are pinned. That can leave one cell's modulus a fifth too high. The moduli are Voigt's averages, an upper bound. Neighbours are counted within 1.32 times the cation's usual distance to its three nearest anions, and their means are over the cations. The mean bond length averages each kind of bond's median. The formation energy is from the elements' crystals and molecules, whose runs had their own cutoff and k-meshes, with no correction. The electrons' responses are plain r²SCAN's. ε∞ is from our DFT code, by perturbation theory on a 3×3×3 mesh, with the cells as VASP had relaxed them. The ions' part of κ is VASP's, with Born charges from a finite field at one k-point. The spectrum is VASP's, of independent electrons on a 3×3×3 mesh, with the empty bands raised by HSE06's shift. Tauc's line is fitted where α is 30,000 to 200,000 per cm, and no gap is given where it ends well below the cells' lowest transitions. The index is at 633 nm, from our DFT code's ε∞, with that spectrum's dispersion.", "check_against_measurements": {"summary": "Against measurements on dense films and bulk glasses of oxides and oxynitrides, this method's mean error, and its root-mean-square error in a change, were: density 1% low and 5% (45 cases); Young's modulus 18% low and 21% (29 cases); index 1% high and 3% (34 cases); dielectric constant κ 3% low and 37% (76 cases); Tauc gap 13% low and 23% (31 cases, and 1 with no value). Over amorphous materials of all sorts, they were 1% high and 2% for 50 bond lengths, and 1% high and 13% for 53 coordination numbers. No formation energy or thermal conductivity was compared. Those cases had ε∞ from VASP's finite field at one k-point, so the index and κ with our DFT code's ε∞ haven't been compared with measurements.", "properties": {"density": {"bar": "met", "least_change_taken_as_resolved": "12%"}, "Young's modulus": {"bar": "missed, with an error in a change of 21% (23% among films), against a bar of 11% and 64% for predicting no change", "least_change_taken_as_resolved": "26%"}, "refractive index": {"bar": "missed, with an error in a change of 4.1% among films, against a bar of 3.5% and 19% for predicting no change", "least_change_taken_as_resolved": "7%"}, "dielectric constant κ": {"bar": "missed, with an error in a change of 37% (45% among films), against a bar of 15% and 90% for predicting no change", "least_change_taken_as_resolved": "57%"}, "mean bond length": {"bar": "missed, with an error in a change of 2.7% among films, against a bar of 2% and 22% for predicting no change", "least_change_taken_as_resolved": "4%"}, "mean coordination number": {"bar": "missed, with an error in a change of 13% (15% among films), against a bar of 10% and 69% for predicting no change", "least_change_taken_as_resolved": "17%"}}}, "atoms_in_the_cell": {"In": 16, "O": 67, "Sn": 14, "W": 5}, "density_g_per_cm3": 6.717, "youngs_modulus_gpa": 91.614, "mean_coordination": 5.686, "mean_bond_length_angstrom": 2.078, "formation_energy_ev_per_atom": -1.859, "static_dielectric_constant": 13.904, "refractive_index": 2.117, "tauc_gap_ev": 2.993, "bulk_modulus_gpa": 90.394, "shear_modulus_gpa": 34.413, "electronic_dielectric_constant": 4.27, "hse06_gap_between_levels_at_gamma_ev": 2.794, "failures": [], "structure_from_the_learned_potential": {"cubic_cell_side_angstrom": 11.094, "positions_angstrom": {"In": [[10.883, 6.374, 8.086], [4.498, 9.666, 0.781], [1.961, 9.549, 7.88], [8.738, 1.281, 4.201], [10.536, 0.381, 8.702], [8.048, 7.257, 9.387], [4.936, 1.79, 9.599], [7.47, 2.642, 7.419], [2.171, 6.573, 5.711], [4.891, 4.898, 7.421], [7.706, 10.484, 7.632], [10.468, 4.107, 10.228], [5.281, 6.878, 4.585], [0.589, 2.939, 2.598], [2.607, 4.316, 0.585], [10.584, 3.724, 6.15]], "O": [[10.347, 1.362, 2.802], [0.605, 8.807, 2.224], [2.283, 6.393, 1.086], [1.347, 2.668, 6.499], [4.198, 6.939, 6.59], [0.275, 10.48, 4.401], [3.224, 1.394, 8.186], [5.579, 10.675, 5.484], [1.297, 6.676, 3.752], [10.079, 6.543, 2.026], [9.7, 5.982, 9.788], [3.926, 0.236, 10.687], [6.142, 5.036, 5.665], [10.811, 4.178, 4.002], [8.619, 3.242, 10.478], [10.229, 1.731, 5.589], [4.662, 7.377, 1.671], [4.111, 2.326, 5.656], [6.797, 8.912, 8.612], [3.959, 7.401, 9.546], [6.425, 6.329, 8.059], [7.152, 4.65, 1.098], [2.019, 5.451, 9.982], [9.081, 7.226, 7.446], [2.709, 3.689, 2.525], [8.885, 8.412, 10.929], [3.432, 4.92, 4.84], [8.52, 5.478, 4.55], [3.426, 7.919, 4.315], [10.029, 10.125, 1.071], [2.034, 1.975, 3.988], [0.54, 3.836, 0.762], [0.586, 1.983, 9.506], [8.431, 8.52, 2.328], [5.948, 2.386, 0.243], [0.226, 4.273, 8.316], [7.402, 2.519, 5.283], [6.104, 5.718, 3.062], [1.067, 8.33, 6.389], [8.238, 1.095, 0.798], [5.807, 3.373, 8.446], [2.904, 4.747, 7.574], [6.038, 0.798, 7.917], [9.678, 8.011, 4.708], [7.712, 10.858, 3.229], [0.372, 7.646, 11.015], [3.294, 9.874, 2.551], [2.892, 10.874, 5.527], [0.158, 5.788, 6.047], [6.598, 6.939, 10.923], [5.842, 8.788, 3.56], [2.693, 8.691, 0.358], [8.724, 4.322, 7.127], [0.586, 10.903, 6.986], [1.464, 0.929, 1.337], [8.674, 1.17, 8.257], [1.377, 7.652, 8.78], [6.945, 7.724, 5.64], [7.956, 2.87, 2.689], [5.176, 3.196, 3.398], [4.014, 9.699, 7.751], [8.582, 10.279, 5.642], [2.968, 2.793, 10.234], [1.142, 10.453, 9.617], [4.621, 4.961, 0.333], [9.684, 9.661, 8.013], [6.369, 10.061, 0.273]], "Sn": [[2.05, 0.883, 10.54], [7.847, 6.051, 6.426], [4.249, 9.84, 4.289], [1.084, 0.969, 5.438], [10.446, 6.169, 4.03], [4.383, 0.553, 6.754], [7.97, 10.254, 1.314], [2.431, 7.842, 2.457], [7.771, 8.999, 4.212], [5.15, 8.035, 8.0], [1.99, 3.16, 8.322], [0.3, 10.812, 2.391], [7.011, 4.083, 4.01], [10.429, 9.345, 6.066]], "W": [[7.583, 2.796, 0.778], [5.795, 6.023, 1.104], [3.566, 3.266, 4.169], [2.302, 7.198, 10.328], [10.188, 8.079, 1.059]]}}, "structure_relaxed_by_dft": {"cubic_cell_side_angstrom": 11.072, "positions_angstrom": {"In": [[10.86, 6.376, 8.095], [4.466, 9.66, 0.803], [1.979, 9.542, 7.829], [8.721, 1.258, 4.184], [10.519, 0.347, 8.708], [8.03, 7.267, 9.382], [4.929, 1.794, 9.587], [7.464, 2.631, 7.424], [2.17, 6.539, 5.735], [4.881, 4.886, 7.409], [7.7, 10.459, 7.587], [10.413, 4.099, 10.211], [5.258, 6.857, 4.573], [0.586, 2.922, 2.594], [2.578, 4.32, 0.581], [10.552, 3.722, 6.143]], "O": [[10.331, 1.338, 2.78], [0.586, 8.754, 2.238], [2.224, 6.378, 1.072], [1.354, 2.685, 6.477], [4.201, 6.931, 6.588], [0.291, 10.455, 4.391], [3.215, 1.395, 8.172], [5.581, 10.684, 5.449], [1.316, 6.63, 3.759], [10.094, 6.511, 1.996], [9.671, 5.997, 9.816], [3.925, 0.245, 10.674], [6.138, 5.012, 5.666], [10.795, 4.163, 3.999], [8.557, 3.241, 10.423], [10.213, 1.732, 5.562], [4.594, 7.324, 1.728], [4.115, 2.346, 5.664], [6.791, 8.908, 8.591], [3.956, 7.412, 9.558], [6.417, 6.31, 8.067], [7.115, 4.629, 1.093], [1.986, 5.45, 9.95], [9.059, 7.209, 7.44], [2.684, 3.72, 2.533], [8.853, 8.474, 10.896], [3.47, 4.937, 4.817], [8.512, 5.457, 4.544], [3.408, 7.918, 4.338], [10.04, 10.11, 1.071], [2.057, 1.956, 3.972], [0.517, 3.804, 0.752], [0.583, 1.973, 9.48], [8.428, 8.47, 2.31], [5.901, 2.374, 0.279], [0.205, 4.266, 8.308], [7.391, 2.504, 5.278], [6.109, 5.703, 3.064], [1.093, 8.332, 6.329], [8.202, 1.063, 0.734], [5.796, 3.374, 8.448], [2.888, 4.753, 7.537], [6.04, 0.8, 7.905], [9.66, 7.989, 4.689], [7.717, 10.817, 3.183], [0.369, 7.673, 10.944], [3.249, 9.873, 2.571], [2.887, 10.856, 5.538], [0.151, 5.79, 6.049], [6.579, 6.948, 10.93], [5.823, 8.777, 3.547], [2.678, 8.673, 0.387], [8.703, 4.314, 7.129], [0.575, 10.894, 6.977], [1.488, 0.925, 1.328], [8.675, 1.153, 8.236], [1.397, 7.646, 8.719], [6.933, 7.709, 5.619], [7.954, 2.85, 2.673], [5.17, 3.163, 3.369], [4.034, 9.686, 7.725], [8.571, 10.264, 5.604], [2.966, 2.807, 10.208], [1.166, 10.417, 9.594], [4.595, 4.954, 0.327], [9.669, 9.611, 7.98], [6.333, 9.999, 0.276]], "Sn": [[2.052, 0.889, 10.503], [7.83, 6.038, 6.42], [4.229, 9.82, 4.297], [1.083, 0.98, 5.434], [10.435, 6.153, 4.017], [4.388, 0.568, 6.741], [7.969, 10.2, 1.266], [2.432, 7.797, 2.468], [7.759, 8.973, 4.183], [5.138, 8.014, 8.016], [1.976, 3.17, 8.309], [0.338, 10.781, 2.389], [7.008, 4.064, 4.006], [10.422, 9.324, 6.036]], "W": [[7.556, 2.777, 0.772], [5.772, 6.007, 1.118], [3.566, 3.267, 4.157], [2.27, 7.203, 10.311], [10.173, 8.065, 1.05]]}}, "run_times": ["r²SCAN response to a field in our DFT code, 4 runs (98 to 102 atoms): 31 to 36 s each on one H100."]}